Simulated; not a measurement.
{"formula": "HfMo2O8", "space_group": "P-3m1", "property": "lattice thermal conductivity", "of": {"temperature_K": 300}, "method": {"name": "harmonic phonons by finite displacements in r²SCAN+rVV10", "program": "Our DFT code for the forces and phonopy 4.13 for the interpolation, with our own scripts for the force constants and sums", "known_error": "In our tests of r²SCAN, 11 of 136 crystals with a measured structure had an imaginary mode, and in 7 crystals whose lowest mode was at 20i to 73i cm⁻¹, VASP's lay within 9 cm⁻¹ of it."}, "notes": ["The values leave out spin–orbit coupling.", "The remaining notes are on the crystal's structure and ground state.", "In a wide-gap oxide of Ti, V, Nb, Ta, Mo or W, the gap in r²SCAN+rVV10 is typically 0 to 15% below the measured edge of absorption, by our tests."], "values": {"conductivity_W_per_m_K": null}, "structure": {"cell": {"a": 5.878, "c": 5.637}, "sites": [["Hf", "1a", 0, 0, 0], ["Mo", "2d", "1/3", "2/3", 0.3065], ["O", "2d", "1/3", "2/3", 0.6082], ["O", "6i", 0.1669, 0.8331, 0.2066]], "relaxed_in": "r²SCAN+rVV10", "starting_structure": "a calculated one from the Open Quantum Materials Database"}, "ground_state": {"method": "r²SCAN+rVV10", "program": "our DFT code", "energy_above_hull_meV_per_atom": 27, "magnetic_order": "none"}, "notes_on_the_results": {"notes": ["No conductivity was calculated, since the Boltzmann equation needs every phonon to be real.", "There are imaginary modes at 1 of the 4 wavevectors that were calculated. The lowest calculated mode is 20i cm⁻¹ at L. It has 42% of its kinetic energy on Hf, 41% on O and 16% on Mo. O moves furthest. So the crystal would probably distort at 0 K, unless zero-point motion prevents it. Heat can make such a structure stable, which harmonic phonons can't show. The interpolation between the waves goes down to 30i cm⁻¹, which may be its own error.", "The remaining notes are on the crystal's structure and ground state.", "The crystal lies 27 meV per atom above another structure of this formula, one from the Materials Project in space group C2/c."]}, "run_times": {"this_property": ["Our DFT code, r²SCAN+rVV10 single point, 11 runs (11 atoms, 4×4×4 k-mesh): 11 to 18 s each on 4 vCPUs (AMD EPYC), summing to 2.5 min.", "Our DFT code, r²SCAN+rVV10 single point, 27 runs (22 atoms, 32 k-points): 8 to 12 s each on 16 vCPUs, summing to 4.5 min.", "Our DFT code, r²SCAN DFPT permittivity and Born charges with their ground state (11 atoms, 4×4×4 k-mesh, further k-points of its own for the field's response): 9 s on 16 vCPUs (AMD EPYC).", "phonopy, phonon spectrum and thermal properties from given force constants (11 atoms): 7 s on 4 vCPUs (Intel Xeon).", "phonopy, phonon density of states from given force constants (11 atoms): 3 s on 4 vCPUs (Intel Xeon).", "Together these used 86 vCPU-minutes."]}}